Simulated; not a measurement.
{"title": "Diffusion of H through NiSi₂, as an interstitial", "series": ["H in silicides, between the sites", "Light impurities in NiSi₂, between the sites"], "method": "Plane-wave PAW DFT in VASP 6.6.1, in a neutral periodic cell of the ideal crystal, of fixed size, with no spin–orbit coupling. The supercells have no spin, though PBEsol tested the guest's main structures for a moment. The learned potentials PET-MAD-S 1.6 and PET-OMat-S 1.0 proposed structures and shaped the optimiser's steps, and give none of the values. r²SCAN relaxed them with quicker settings: a coarse 2×2×2 k-mesh, a smearing of 0.2 eV, a cutoff of 400 eV, and softer PAW datasets, some with fewer semicore shells. Those also gave the guest's force constants, by central differences with the host held still. Its final energies are single points at 500 eV, with the recommended or harder datasets, on a 4×4×4 mesh in the coarse mesh's density (Harris's energy), extrapolated from a smearing of 0.1 eV to none. For those each structure was given any symmetry that it had within 0.1 Å, and stretched to those datasets' lattice, which was relaxed at 800 eV. r²SCAN+rVV10, PBEsol and RPBE gave single points at those structures on the coarse mesh, stretched to each one's own lattice (for r²SCAN+rVV10 only to first order, by the pressure), and take r²SCAN's correction for the mesh and its force constants. Each relaxed its own gases and elements.", "search": "Between them the potentials found 15 forms and tried 86 paths. r²SCAN's runs on those that could matter numbered 13 for single points, 6 for relaxations and 4 for searches for saddles. Each new saddle that converged was followed down to its ends. Twenty random cases were searched again, harder and from another seed but with the same potentials. They gave no path that was over 0.02 eV (1%) lower. The guest may push out a host atom that stays near, but the crystal has no other defect. In a real film, grain boundaries are often much faster than the lattice.", "definitions": "A migration barrier is the highest saddle of the lowest path found on which the guest can travel without end in those directions, over its lowest form. Directions are on the conventional cell's three axes. The diffusivity is a lone interstitial's, from harmonic transition-state theory for each hop found, summed over the crystal's network of them. It counts only the guest's own vibrations, and leaves out the host's, tunnelling, recrossing, expansion, melting and changes of phase. The theory fails where a barrier is under a few kT, and an error of 0.1 eV is 0.75 decades at 400 °C. The activation energy and D₀ are those of the tangent to ln D against 1/kT. The permeability is the interstitials' steady flux times a film's thickness, with 1 bar of each named gas on one side and no guest on the other. It assumes a dilute solution, surfaces in equilibrium with the gases, and that no compound of the guest forms, so under a reactive gas it's only a coefficient, to be scaled down to the guest's real activity. A relaxation volume is the defect's swelling of the crystal at a fixed shape: the rise in the cell's pressure times its volume, over the bulk modulus for an even scaling of the perfect crystal. A free crystal's can differ much where the crystal is anisotropic or its atoms shift under pressure, and a small one even in sign. The strain energy is roughly what the even swelling would release, and hasn't been taken off.", "known_errors": "The main method was set against measurements of hydrogen in compounds: 1 of its activation energies was off by 22% (0.10 eV too high). That had too few cases for a verdict. Any other quantity here is unchecked. In tests, a still finer mesh moved barriers by up to 0.04 eV (3%) in eight cases, harder datasets at 600 eV by up to 0.01 eV (1%) in six, and a self-consistent density by as much in five. The fine mesh's own correction can be 0.2 eV (about 10%), so the path that the coarse one chose may not be quite the lowest. The cell's size wasn't tested. Relaxation volumes come from the coarse mesh, and were up to 12% off for five interstitials, and probably about 20% for copper's vacancy, though one doubtful test gave 50%. A hop that seemed to lie well under the highest had only one single point, which can miss its top.", "host": {"name": "NiSi₂", "structure": "fluorite", "space_group": "Fm-3m (225)", "r²SCAN lattice constants, Å": [5.385, 5.385, 5.385], "r²SCAN bulk modulus, under a uniform stretch with no relaxation, GPa": 159, "supercell": "192 sites, about 15 Å or more from their images", "formation energy, eV per atom": {"r²SCAN": -0.35, "r²SCAN+rVV10": -0.36, "PBEsol": -0.45, "RPBE": -0.31}, "r²SCAN mean Bader charges, e": {"Ni": -1.01, "Si": 0.51}}, "traps": "In r²SCAN, the Ni vacancy binds this guest by 0.73 eV. In r²SCAN, the Si vacancy binds this guest by 1.23 eV. With vacancies in equilibrium, r²SCAN has at most about 10^-8 of the guests as interstitials at 400 °C. So a measured diffusivity would be that much lower, unless the guest moves faster with vacancies, which wasn't calculated. Such traps lower the effective diffusivity, but not the steady permeation by interstitials.", "values": {"agreement": "r²SCAN, r²SCAN+rVV10, PBEsol and RPBE put the lowest static barrier from 0.08 to 0.37 eV, a spread of 153% of r²SCAN's value. Only r²SCAN is at its own minimum and saddle, which may explain part of that.", "diffusivity": {"log₁₀ D, with D in m²/s": {"100 °C": {"r²SCAN": -9.0, "r²SCAN+rVV10": -9.7, "PBEsol": -10.7, "RPBE": -7.7}, "400 °C": {"r²SCAN": -7.9, "r²SCAN+rVV10": -8.1, "PBEsol": -8.5, "RPBE": -7.6}, "800 °C": {"r²SCAN": -7.6, "r²SCAN+rVV10": -7.7, "PBEsol": -7.8, "RPBE": -7.5}}, "activation energy at 400 °C, eV": {"r²SCAN": 0.13, "r²SCAN+rVV10": 0.22, "PBEsol": 0.31, "RPBE": 0.02}, "log₁₀ D₀ at 400 °C, with D₀ in m²/s": {"r²SCAN": -6.9, "r²SCAN+rVV10": -6.5, "PBEsol": -6.2, "RPBE": -7.4}}, "r²SCAN's diffusivity of deuterium over that of H": {"100 °C": 0.92, "400 °C": 0.75, "800 °C": 0.71}, "log₁₀ of the permeability, in atoms m⁻¹ s⁻¹": {"under H₂": {"100 °C": {"r²SCAN": -6.7, "r²SCAN+rVV10": -6.5, "PBEsol": -2.3, "RPBE": -4.2}, "400 °C": {"r²SCAN": 4.8, "r²SCAN+rVV10": 4.9, "PBEsol": 7.4, "RPBE": 6.2}, "800 °C": {"r²SCAN": 10.2, "r²SCAN+rVV10": 10.3, "PBEsol": 11.9, "RPBE": 11.1}}}}, "the lowest form, in r²SCAN": {"form": "The guest lies 2.33 Å from the nearest site, which is one of Si.", "guest's nearest atoms' distances, Å": {"Si": [2.28, 2.28, 2.28, 2.28, 2.28, 2.28, 2.28, 2.28], "Ni": [2.74, 2.74, 2.74, 2.74, 2.74, 2.74]}, "guest's Bader charge, e": -0.45, "guest's Bader volume, Å³": 4.7, "quanta of the guest's vibrations, meV": [93, 93, 93], "relaxation volume, Å³": -0.3, "strain energy of the fixed cell, eV": 0.0, "atoms around the guest (x y z from it, Å)": "Si -1.31 -1.31 -1.31; Si -1.31 1.31 1.31; Si 1.31 -1.31 1.31; Si 1.31 1.31 1.31; Si 1.31 -1.31 -1.31; Si -1.31 1.31 -1.31; Si 1.31 1.31 -1.31; Si -1.31 -1.31 1.31; Ni -2.74 0.00 0.00; Ni 0.00 -2.74 0.00; Ni 0.00 0.00 2.74; Ni 0.00 0.00 -2.74; Ni 0.00 2.74 0.00; Ni 2.74 0.00 0.00"}, "the highest saddle for travel in all three dimensions, in r²SCAN": {"on a hop in which": "the guest moves 0.69 Å", "form": "The guest lies 1.35 Å from the nearest site, which is one of Si.", "guest's nearest atoms' distances, Å": {"Si": [1.63, 1.63], "Ni": [1.86, 1.86]}, "guest's Bader charge, e": -0.63, "guest's Bader volume, Å³": 4.8, "quanta of the guest's vibrations across the path, meV": [65, 211], "relaxation volume, Å³": 7.7, "strain energy of the fixed cell, eV": 0.01, "atoms around the guest (x y z from it, Å)": "Si 0.00 -1.63 0.00; Si 0.00 1.63 0.00; Ni -1.31 0.00 1.31; Ni 1.31 0.00 -1.31; Si 0.02 1.35 2.69; Si -2.69 1.35 -0.02; Si 2.69 -1.35 0.02; Si -0.02 -1.35 -2.69; Si 2.69 1.35 0.02; Si -0.02 1.35 -2.69; Si 0.02 -1.35 2.69; Si -2.69 -1.35 -0.02; Ni -1.37 -2.76 -1.37; Ni 1.37 -2.76 1.37; Ni 1.37 2.76 1.37; Ni -1.37 2.76 -1.37"}, "path": {"about": "These hops can be repeated without end, with any steps between forms that differ by under 0.35 Å, which are taken to have no barrier and aren't listed. Energies here are r²SCAN's with the quicker settings, which can be 0.1 eV or more off, over form A, which is the lowest. A form with no energy wasn't fully relaxed in DFT, and its shape may be a learned potential's. A is in none of these hops, so the barrier includes their forms' height over it, and reaching them from A may cost more.", "forms": {"A": {"energy, eV": 0.0, "form": "The guest lies 2.33 Å from the nearest site, which is one of Si.", "guest's nearest atoms' distances, Å": {"Si": [2.28, 2.28, 2.28, 2.28, 2.28, 2.28, 2.28, 2.28], "Ni": [2.74, 2.74, 2.74, 2.74, 2.74, 2.74]}}, "B": {"energy, eV": 0.2, "form": "The guest lies 1.39 Å from the nearest site, which is one of Si.", "guest's nearest atoms' distances, Å": {"Ni": [1.58], "Si": [1.64, 1.64]}}}, "hops": [{"from": "B", "to": "B", "in which": "the guest moves 0.69 Å", "top, eV": 0.24}, {"from": "B", "to": "B", "in which": "the guest moves 1.56 Å", "top, eV": 0.24}]}, "run_times": ["a perfect crystal, relaxed in r²SCAN in VASP, 4 runs (1 to 3 atoms): 63 to 167 s each on 32 vCPUs (AMD EPYC, Intel Xeon).", "a perfect crystal, relaxed in PBEsol in VASP, 3 runs (1 to 3 atoms): 35 to 43 s each on 32 vCPUs (AMD EPYC, Intel Xeon).", "a perfect crystal, relaxed in RPBE in VASP, 3 runs (1 to 3 atoms): 33 to 74 s each on 32 vCPUs (AMD EPYC, Intel Xeon).", "a perfect crystal, relaxed in r²SCAN+rVV10 in VASP, 3 runs (1 to 3 atoms): 77 to 194 s each on 32 vCPUs (AMD EPYC, Intel Xeon).", "a reference gas, relaxed in r²SCAN in VASP, with its vibrations (2 atoms): 197 s on 16 vCPUs (AMD EPYC).", "a reference gas, relaxed in PBEsol in VASP, with its vibrations (2 atoms): 195 s on 16 vCPUs (AMD EPYC).", "a reference gas, relaxed in RPBE in VASP, with its vibrations (2 atoms): 90 s on 16 vCPUs (AMD EPYC).", "a reference gas, relaxed in r²SCAN+rVV10 in VASP, with its vibrations (2 atoms): 550 s on 16 vCPUs (AMD EPYC).", "single points in r²SCAN and r²SCAN+rVV10 in VASP, with Bader charges by critic2, and r²SCAN's levels on the fine mesh, 6 runs (192 to 193 atoms): 6,162 to 9,162 s each on 32 vCPUs (AMD EPYC, Intel Xeon).", "a PBEsol single point in VASP, on the coarse mesh, 6 runs (192 to 193 atoms): 1,613 to 5,043 s each on 16 vCPUs (AMD EPYC).", "a RPBE single point in VASP, on the coarse mesh, 6 runs (192 to 193 atoms): 2,313 to 4,517 s each on 16 vCPUs (AMD EPYC).", "a search with a learned potential, with no result as it ran out of memory: 40 s on 8 vCPUs (AMD EPYC).", "a search for forms and paths with the learned potential PET-MAD-S 1.6, which only proposes structures (193 atoms): 2,306 s on 32 vCPUs (Intel Xeon).", "a search for forms and paths with the learned potential PET-OMat-S 1.0, which only proposes structures (193 atoms): 1,015 s on 8 vCPUs (AMD EPYC).", "the choice of the next runs, with any further paths from the learned potential PET-MAD-S 1.6, 8 runs: 2 to 101 s each on 4 vCPUs (AMD EPYC, Intel Xeon).", "a r²SCAN single point in VASP, to screen a proposed structure, 13 runs (193 atoms): 1,725 to 4,209 s each on 16 vCPUs (AMD EPYC, Intel Xeon).", "a r²SCAN relaxation in VASP, with the guest's force constants, 6 runs (193 atoms): 3,433 to 13,554 s each on 32 vCPUs (AMD EPYC, Intel Xeon).", "a r²SCAN search for a saddle in VASP, with the guest's force constants and a descent to its ends, 4 runs (193 atoms): 4,850 to 7,956 s each on 32 vCPUs (AMD EPYC, Intel Xeon).", "PBEsol single points in VASP, with and without spin, 2 runs (193 atoms): 4,216 to 8,239 s each on 16 vCPUs (AMD EPYC)."]}